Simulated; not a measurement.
{"formula": "FeCo2Rh9", "space_group": "P4/mmm", "property": "relaxed structure and formation energy", "method": {"name": "r²SCAN", "program": "dft", "known_error": "On magnetic metals in our tests, it missed measured formation enthalpies by 0.08 eV per atom and volumes by 2% on average. Its competing phases and elements may have used any of our builds. Put on one zero, their energies agreed within 0.13 meV per atom in nine of ten, but about one magnetic run in fifty ended in another state."}, "notes": ["A learned potential took the relaxation's first steps, and DFT finished it. No distortion of lower symmetry was looked for, except any that an order of spins or orbitals brings, so the crystal may be unstable against one.", "The hull is built from a list of measured and predicted phases of these elements, in the same method. Most of those were relaxed by a learned potential and then loosely by DFT, which in a few left the potential's cell as it was.", "In our tests the cohesive energies of 22 transition metals missed by 0.4 eV per atom on average, and a compound carries its elements' errors in proportion.", "The states at the Fermi level are averaged over about 0.1 eV.", "A label such as Rh1 counts that element's sites, in the structure's order.", "The formation energy is relative to ferromagnetic bcc Fe, ferromagnetic fcc Co (lower in r²SCAN than its usual form) and fcc Rh.", "Our list of phases has no other structure of this formula, so none was compared.", "r²SCAN puts the magnetic metals Cr, Fe and Co too low in energy beside many of their compounds, so one that has been made can seem unstable, most of all where that element is among its competing phases. In our tests, the formation energies of CoSb, Co₂P, Zr₂Co, HfCo₂, FeGe, FeSi and Cr₃Si lay about 0.1 to 0.2 eV per atom above measured ones, but those of Pt's alloys with Cr or Fe (CrPt₃, FePt, FePt₃ and Fe₃Pt) lay about as far below.", "r²SCAN can give a metal moments that are too large, or that the real one lacks, and can choose the wrong order."], "values": {"formation_energy_eV_per_atom": -0.02, "energy_above_hull_meV_per_atom": 32, "cohesive_energy_eV_per_atom": 5.28, "band_gap_eV": 0.0, "states_at_fermi_level_per_eV_per_atom": 0.85, "unenhanced_sommerfeld_coefficient_mJ_per_K2_per_mol_of_atoms": 2.01, "density_g_per_cm3": 11.39, "volume_Å3_per_atom": 13.36, "magnetic_order": "ferromagnetic", "kind_of_order_is_decided_in_this_method": true, "net_moment_μB_per_formula_unit": 12.01, "dimensions_of_bonding": 3, "is_polar": false, "nearest_neighbours_Å": {"Co–Rh": 2.65, "Rh–Rh": 2.65, "Fe–Rh": 2.66}, "neighbours": {"Fe": "12 Rh (4 at 2.66 and 8 at 2.68 Å) [cuboctahedron]", "Co": "12 Rh (4 at 2.65 and 8 at 2.66 Å) [cuboctahedron]", "Rh1": "4 Fe at 2.66 Å and 8 Rh at 2.68 Å [cuboctahedron]", "Rh2": "8 Rh at 2.66 Å and 4 Co at 2.66 Å [cuboctahedron]", "Rh3": "8 Rh (4 at 2.65 and 4 at 2.66 Å) and 4 Co at 2.66 Å [cuboctahedron]", "Rh4": "2 Co at 2.65 Å, 8 Rh (2 at 2.65, 4 at 2.66 and 2 at 2.68 Å) and 2 Fe at 2.68 Å [cuboctahedron]"}, "shortest_distances_of_other_pairs_Å": {"Co–Co": 3.76, "Fe–Fe": 3.77, "Fe–Co": 3.77}, "lowest_mixture_of_other_formulas": [{"formula": "FeRh7", "space_group": "Fm-3m", "share_of_atoms": 0.667, "formation_energy_eV_per_atom": -0.065, "structure_is_from": "Alexandria"}, {"formula": "Co7Rh6", "space_group": "R-3m", "share_of_atoms": 0.309, "formation_energy_eV_per_atom": -0.029, "structure_is_from": "our own calculations"}, {"formula": "Rh", "share_of_atoms": 0.024}], "energy_above_that_mixture_meV_per_atom": 32}, "structure": {"cell": {"a": 3.765, "c": 11.309}, "sites": [["Fe", "1a", 0, 0, 0], ["Co", "2g", 0, 0, 0.3336], ["Rh", "1c", 0.5, 0.5, 0], ["Rh", "2e", 0, 0.5, 0.5], ["Rh", "2h", 0.5, 0.5, 0.3338], ["Rh", "4i", 0, 0.5, 0.1688]], "relaxed_in": "r²SCAN", "before_relaxation": {"source": "a calculated one from the Alexandria database", "space_group": "P4/mmm", "cell": {"a": 3.795, "c": 11.401}, "sites": [["Fe", "1a", 0, 0, 0], ["Co", "2g", 0, 0, 0.3334], ["Rh", "1c", 0.5, 0.5, 0], ["Rh", "2e", 0, 0.5, 0.5], ["Rh", "2h", 0.5, 0.5, 0.3341], ["Rh", "4i", 0, 0.5, 0.1685]]}}, "run_times": {"relaxation_and_ground_state": ["The learned potential PET-OMat, first guess at the structure, which DFT may not use (12 atoms): 7 s on 4 vCPUs (Intel Xeon).", "r²SCAN single point, 8 runs (12 atoms): from 11 s (196 k-points, light settings) to 39 s (392 k-points, spin-polarised, light settings) on 4 vCPUs (Intel Xeon), summing to 3.4 min.", "r²SCAN single point, 13 runs (spin-polarised): from 11 s (24 atoms, 100 k-points, light settings) to 56 s (24 atoms, 128 k-points, light settings) on 16 vCPUs, summing to 6.9 min.", "r²SCAN relaxation, 3 runs (12 atoms, spin-polarised): from 11 s (256 k-points, 5 steps) to 16 s (588 k-points, 4 steps) on 16 vCPUs (AMD EPYC), summing to 38 s.", "r²SCAN single point with band energies (12 atoms, 588 k-points, bands at 149 k-points, spin-polarised): 23 s on 16 vCPUs (AMD EPYC).", "Together these used 2.3 vCPU-hours."]}}